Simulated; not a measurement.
{"formula": "Pd4Pt5Ag2", "space_group": "C2/m", "property": "plasma frequency and Fermi velocity", "method": {"name": "r²SCAN", "program": "The DFT code and BoltzTraP2 26.3.1", "known_error": "In our tests on 28 metals, its plasma frequencies missed the measured ones by 13% in the median and were mostly too high, most of all in the magnets Fe and FeSn, at 1.7 and 2.6 times the measured."}, "notes": ["BoltzTraP2 interpolated the bands from 8018 irreducible k-points. The sums over the Fermi surface are at 300 K, without spin–orbit coupling. The plasma frequency is Drude's, unscreened. All electrons are taken to have one mean free path λ, which isn't calculated. Correlations that make electrons heavier are left out."], "values": {"plasma_frequency_eV": 4.29, "rms_fermi_velocity_1e5_m_per_s": 3.15, "resistivity_times_mean_free_path_1e-16_ohm_m2": 9.71, "lowest_plasma_frequency_eV": 2.93, "highest_plasma_frequency_eV": 5.9, "resistivity_times_mean_free_path_along_best_axis_1e-16_ohm_m2": 5.72, "resistivity_times_mean_free_path_along_worst_axis_1e-16_ohm_m2": 18.2}, "structure": {"cell": {"a": 18.24, "b": 2.731, "c": 6.971, "beta": 96.76}, "sites": [["Pd", "4i", 0.3145, 0, 0.5541], ["Pd", "4i", 0.4617, 0, 0.6523], ["Pt", "2a", 0, 0, 0], ["Pt", "4i", 0.26, 0, 0.1755], ["Pt", "4i", 0.3709, 0, 0.9343], ["Ag", "4i", 0.0995, 0, 0.696]], "relaxed_in": "r²SCAN", "starting_structure": "a calculated one from the Alexandria database"}, "ground_state": {"method": "r²SCAN", "program": "dft", "energy_above_hull_meV_per_atom": 59, "magnetic_order": "none"}, "notes_on_the_results": {"notes": ["The plasma frequency is 5.90 eV along b, 3.43 at 16° from c and 2.93 at 16° from the normal to the bc plane, with a root mean square of 4.29. On their own k-mesh, these sums have 1.11 states per eV and atom at the Fermi level.", "The resistivity times λ is 5.72 × 10⁻¹⁶ Ω m² along b, 12.6 at 3° from c and 18.2 at 3° from the normal to the bc plane, with a harmonic mean of 9.71."]}, "run_times": {"this_property": ["r²SCAN single point with band energies, 23 runs (11 atoms, 270 k-points): from 14 s (bands at 138 k-points) to 56 s (bands at 729 k-points) on 16 vCPUs, summing to 13 min.", "BoltzTraP2, band interpolation and Boltzmann transport, 4 runs (11 atoms, 16 bands): from 8 s (138 irreducible k-points) to 42 s (2,761 irreducible k-points) on 4 vCPUs (AMD EPYC), summing to 71 s.", "BoltzTraP2, band interpolation and Boltzmann transport (11 atoms, 16 bands, 8,018 irreducible k-points): 3.0 min on 32 vCPUs (Intel Xeon).", "Together these used 5.1 vCPU-hours."]}}